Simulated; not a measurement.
{"formula": "Co4RhIr", "space_group": "F-43m", "property": "optical response and colour of a metal", "method": {"name": "r²SCAN", "program": "dft", "known_error": "In our tests on 21 metals, its reflectance near 633 nm missed the measured one by 4 percentage points in the median, but by 19 to 28 in copper, TiN and AuAl₂, and in an earlier test by 38 in VN."}, "notes": ["The spectrum is that of independent particles, without local fields or spin–orbit coupling. The free electrons' damping isn't calculated, but taken as 0.1 eV. The transitions between bands are smeared by 0.1 eV, and their lifetimes, which would smooth peaks and dips, are left out.", "A reflectance is a flat surface's at normal incidence, and the colour is that of its mirror reflection in daylight. They and ε are means over polarisations. The film is free-standing and has that mean ε, and the sunlight is AM1.5G. The sphere is far smaller than the wavelength, and a value for a range is a mean over photon energy. The dip is the lowest clear local minimum from 390 to 750 nm, and its place is only rough.", "These are the figures of the magnetic order that is given, and can change much with that order. The plasma energy and colour can be far off if the moments are false.", "The lowest plasmon is taken as the first energy at which ε₁ rises through zero with an ε₂ under 2, or under 5 if that zero is sharp. The strongest peak of energy loss can lie far higher. Over 8 eV ε₁ often grazes zero, so the plasmon can be many eV wide, and another zero could have counted. Its energy hasn't been tested against measurement.", "The remaining notes are on the crystal's structure and ground state.", "r²SCAN puts the magnetic metals Cr, Fe and Co too low in energy beside many of their compounds, so one that has been made can seem unstable, most of all where that element is among its competing phases.", "The magnetic orders were compared without spin–orbit coupling, which is strong on Rh and Ir, and can change which is lowest.", "r²SCAN can give a metal moments that are too large, or that the real one lacks, and can choose the wrong order."], "values": {"unscreened_plasma_energy_of_free_electrons_eV": 5.47, "lowest_plasmon_eV": 8.92, "interband_onset_eV": null, "reflectance_percent": {"450 nm": 49, "550 nm": 57, "633 nm": 67, "650 nm": 67}, "permittivity_at_633_nm": {"ε1": -12, "ε2": 23}, "dip_in_reflectance": {"wavelength_nm": 440, "reflectance_percent": 49}, "interband_ε2": {"0.5 eV": 116, "0.75 eV": 51, "1 eV": 48, "1.25 eV": 42, "1.5 eV": 32, "2 eV": 21, "3 eV": 19, "5 eV": 6.0}, "plasmonic_quality_−ε1/ε2_at_633_nm": 0.52, "colour_CIELAB": {"L*": 81, "a*": 5, "b*": 9, "C*": 10}, "sunlight_absorbed_by_an_opaque_piece_percent": 34, "daylight_through_a_10_nm_film_percent": 24, "absorption_of_a_small_sphere_in_water_um2_per_um3": {"400 to 700 nm": 14, "700 to 1350 nm": 3.6}, "mean_interband_ε2_from_800_to_2500_nm": 51}, "structure": {"cell": {"a": 6.608}, "sites": [["Co", "16e", 0.6248, 0.6248, 0.6248], ["Rh", "4a", 0, 0, 0], ["Ir", "4c", 0.25, 0.25, 0.25]], "relaxed_in": "r²SCAN", "starting_structure": "a calculated one from the Alexandria database"}, "ground_state": {"method": "r²SCAN", "program": "dft", "energy_above_hull_meV_per_atom": 1, "magnetic_order": "ferromagnetic"}, "notes_on_the_results": {"notes": ["The mean ε₁ first rises through zero at 2.63 eV, but with an ε₂ of 16 that is too damped to count as a plasmon. The lowest zero that is sharp, or has little loss, is the plasmon at 8.92 eV.", "Up to 8 eV, the mean ε₂ of the transitions between bands has a local peak of 24 at 3.3 eV. It is already over 1 at 0.3 eV, the lowest energy that is looked at, so no onset is given. A clear window, in which it stays under 1 just above the plasmon, is looked for only where the plasmon lies under 5 eV.", "Between 0.5 and 5 eV, a small sphere of it in water absorbs with its most prominent peak at 2.64 eV, where its cross-section for each volume is 17 μm² per μm³ and ε is 0.15 + 16i. By 5 eV that cross-section has risen further, to 62. The sphere's plasmon needs ε₁ near −3.5 and a small ε₂."]}, "run_times": {"this_property": ["r²SCAN single point with independent-particle optics (6 atoms, 11×11×11 k-mesh, 112 bands, k·p interpolation between the k-points, spin-polarised): 1.8 min on 4 vCPUs (Intel Xeon)."]}}